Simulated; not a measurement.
{"film": "amorphous Zn₂SiO₄", "guest": "Nb", "method": "Plane-wave PAW DFT in our DFT code, at Γ, in fixed periodic cells with one added atom of the guest. Many starts were proposed by a learned potential, and r²SCAN found every structure here, with a cutoff of 330 eV, coarse grids and a held total spin. Energies are single points at those structures, with a free spin and the program's search for lower electronic states, in r²SCAN, r²SCAN+rVV10 and PBEsol at 570 eV, and in HSE06 and DD-PBE0 at 510 eV. (The cutoffs are smooth, and the program's warnings quote their upper ends, 10% higher.) Another method may prefer another site, spin or path than r²SCAN's. DD-PBE0 is PBE0 with 1/ε∞ of exact exchange, here 0.32. A full shell with a wide gap was tested for a magnetic state only in r²SCAN. There is no spin–orbit coupling, and no thermal or zero-point term. A cell's highest filled and lowest empty Kohn–Sham levels are given where they lie at the guest, shifted for its images, which can put them outside the gap.", "cells": "The film is modelled by 5 periodic cells, with no surface, which were chosen from 8 for a low energy and a wide gap. They were quenched from the melt, with springs to keep hot anions from pairing: 5 by the learned potential NEP89, under 1 GPa, at a median of about 8 K/ps. The learned potential PET-MAD-S 1.6 then annealed each briefly and kept whichever of 320 or more local disturbances lowered it, and r²SCAN+rVV10 relaxed it to zero stress. This record uses 2 of them.", "check_against_measurements": "We found no measured energy of solution or charge level to check these against. Ten ions' bonds in silica, two silicate glasses and As₂Se₃ were a mean of 3.7% from those in X-ray absorption, and mostly too long, which missed our mark of 3%. The measured ions have compensating charges nearby, which these lack, and six are in a glass of another composition.", "known_errors": "Cells scatter by a median 0.14 eV, and in 10 trials another seed's first search moved the stablest energy by a mean of 0.15 eV (each about 6% of a typical one), and at worst by 0.65 eV. In cells four times as large, 9 energies at charge +1 moved by a mean of 0.02 eV (about 1%), 16 at +2 by 0.10 eV (2%), and 10 at higher charges by 0.25 eV (5%), and at worst by 0.53 eV. About a tenth of charged sites have a potential that is centred away from the guest, and can be further off. VASP's r²SCAN, at the same structures, differed from 21 energies of solution by a mean of 0.04 eV (1.5%). A search twice as hard found a site over 0.1 eV lower for 16 of 81 charges, and ended that much higher for 3. Real films have rarer and deeper sites, and other defects, than a few small cells do, and their density may differ.", "film_alone": {"atoms_in_a_cell": {"O": 64, "Si": 16, "Zn": 32}, "density_g_per_cm3": 4.56, "r²SCAN_permittivity_at_Γ_as_a_median_of_three_cells": {"static": 9.92, "optical": 3.15}, "gap_at_Γ_eV": {"r²SCAN": 2.85, "r²SCAN+rVV10": 2.79, "PBEsol": 2.27, "HSE06": 4.15, "DD-PBE0": 5.62}}, "definitions": "An energy of solution is that of moving one atom from its own crystal (bcc Nb, relaxed in each semilocal method on a dense mesh), or from the vacuum, to the lowest site found in a cell. Any electrons go to or from the middle of that method's gap. A real contact sets another Fermi level, and each eV higher adds the charge × 1 eV, so a negative energy needn't mean that the metal dissolves. A charge is the whole cell's, and needn't be the guest's oxidation state. Its images are corrected by Kumagai and Oba's scheme. Charges from 0 to +4 were tried. A learned potential relaxed over 100 starts in a cell, in its voids and its bonds, and at each charge r²SCAN relaxed the lowest few and some others. In cell 1 r²SCAN also started from low sites found there for Sn, Ti and Mo. In cell 2 r²SCAN also started from low sites found there for Pt, Mo and W. The guest replaces no atom, so a slow reaction with the film could end lower. A charge has values only if r²SCAN leaves no loose electron, hole or spin in the film in at least half of the cells, though the film's own bonds may take up or give a pair of electrons. A level under 0 or over the gap lies in a band. Two of the film's atoms count as bonded up to 0.33 Å over their covalent radii's sum, unless both are Si, Ge, B or P and they share two or more N, O or C neighbours. A bond is listed as broken or made only if their distance also changes by over 0.5 Å, and a metal's contacts with metals, Si or Ge aren't listed.", "references'_moments_μB": {"the_free_atom": 5.0}, "doubts": ["Some of these results are doubtful; see the notes after them."], "notes_on_the_results": {"doubts": ["At charge +2 in cell 1, in r²SCAN, r²SCAN+rVV10, PBEsol, HSE06 and DD-PBE0, an electron lies in the film, away from the guest.", "At charge +2 in cell 1, the program questions the state or energy in HSE06 and DD-PBE0 (gap_may_close).", "At charge +2, the cells' sites rank quite differently in PBEsol and DD-PBE0 than in r²SCAN, so the mean there is probably too high, and its levels unsure.", "At charge +3 in cell 1, in r²SCAN, r²SCAN+rVV10, PBEsol, HSE06 and DD-PBE0, an electron lies in the film, away from the guest.", "At charge +3 in cell 1, the state in PBEsol has a moment of about 0 μB, but the structure was found with 2.", "At charge +3 in cell 1, the program questions the state or energy in HSE06 and DD-PBE0 (gap_may_close).", "At charge +3 in cell 2, the charge may only just stay at the guest, as it didn't in the search's first look, which can have been at another site.", "At charge +4 in cell 2, in r²SCAN, r²SCAN+rVV10 and PBEsol, an electron lies in the film, away from the guest.", "At charge +4 in cell 2, the program questions the state or energy in HSE06 (gap_may_close).", "At charge +4, the cells' sites rank quite differently in PBEsol than in r²SCAN, so the mean there is probably too high, and its levels unsure."]}, "run_times": ["the guest's starting places, by geometry alone, 2 runs: 6 to 7 s each on 4 vCPUs (AMD EPYC 9755).", "relaxations with a learned potential, and not DFT, 20 runs (113 atoms): 4 to 23 s each on one shared H100.", "relaxations at each charge, in r²SCAN at the searches' cutoff, in our DFT code, 2 runs (113 atoms): 205 to 209 s each on one H100.", "relaxations at each charge, in r²SCAN at the searches' cutoff, in our DFT code, 11 runs (113 atoms): 478 to 1,855 s each on 4 vCPUs (AMD EPYC 9755).", "single points in r²SCAN, then r²SCAN+rVV10, then PBEsol, with the search for lower states, in our DFT code, 10 runs (112 to 113 atoms): 65 to 590 s each on 8 vCPUs (AMD EPYC, AMD EPYC 9755).", "single points in HSE06, then DD-PBE0, with the search for lower states, in our DFT code, 2 runs (112 atoms): 13 to 15 s each on one H200.", "relaxations of the film with the guest taken out, in r²SCAN at the searches' cutoff, in our DFT code, 6 runs (112 atoms): 324 to 1,186 s each on 4 vCPUs (AMD EPYC 9755).", "single points in r²SCAN, with the search for lower states, in our DFT code, 6 runs (112 atoms): 84 to 216 s each on 8 vCPUs (AMD EPYC 9755).", "single points in HSE06, then DD-PBE0, with the search for lower states, in our DFT code, 8 runs (113 atoms): 35 to 72 s each on one H100.", "the free atom in r²SCAN, in our DFT code (1 atoms): 62 s on 8 vCPUs (AMD EPYC).", "the free atom in r²SCAN+rVV10, in our DFT code (1 atoms): 88 s on 8 vCPUs (AMD EPYC).", "the free atom in PBEsol, in our DFT code (1 atoms): 135 s on 8 vCPUs (AMD EPYC).", "the free atom in HSE06, in our DFT code (1 atoms): 79 s on 8 vCPUs (AMD EPYC).", "the free atom in DD-PBE0, in our DFT code (1 atoms): 163 s on 8 vCPUs (AMD EPYC 9755).", "the guest's own crystal, relaxed in r²SCAN, in our DFT code (1 atoms): 11 s on 8 vCPUs (AMD EPYC).", "the guest's own crystal, relaxed in r²SCAN+rVV10, in our DFT code (1 atoms): 13 s on 8 vCPUs (AMD EPYC).", "the guest's own crystal, relaxed in PBEsol, in our DFT code (1 atoms): 10 s on 8 vCPUs (AMD EPYC)."]}